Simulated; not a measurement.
{"formula": "LiCr2F6", "space_group": "Pc", "property": "relaxed structure and formation energy", "method": {"name": "r²SCAN+U (U = 1 eV on Cr)", "program": "dft", "known_error": "On oxides and halides with a U in our tests, it missed measured formation enthalpies by 0.03 eV per atom and volumes by 1% on average. Its competing phases and elements may have used any of our builds. Put on one zero, their energies agreed within 0.13 meV per atom in nine of ten, but about one magnetic run in fifty ended in another state."}, "notes": ["A learned potential took the relaxation's first steps, and DFT finished it. No distortion of lower symmetry was looked for, except any that an order of spins or orbitals brings, so the crystal may be unstable against one.", "The hull is built from a list of measured and predicted phases of these elements, in the same method. Most of those were relaxed by a learned potential and then loosely by DFT, which in a few left the potential's cell as it was.", "The energies of the metals with a U, and of O₂, F₂ and Cl₂, each have a shift that is fitted to measured formation enthalpies.", "In our tests on fluorides of Cr and Co, the method favoured the metal's higher valence by about 0.2 eV per metal atom, which bears on the energy above the hull.", "A label such as Cr1 counts that element's sites, in the structure's order.", "The formation energy is relative to bcc Li, Cr's fitted energy and F₂'s fitted energy.", "In our tests on five chlorides and bromides, the gap in r²SCAN with a U was up to 1.5 eV too narrow. We have tested no fluoride, whose gap may be several eV too narrow.", "r²SCAN+U can choose the wrong magnetic order, or give one to a crystal that really has none.", "With a U, an order of the d orbitals can distort a crystal far more than it really does."], "caution": "Some of these results are doubtful; see the notes after them.", "structure": {"cell": {"a": 4.643, "b": 4.662, "c": 10.335, "beta": 114.66}, "sites": [["Li", "2a", 0, 0.2329, 0], ["Cr", "2a", 0.3261, 0.2639, 0.3356], ["Cr", "2a", 0.6622, 0.2545, 0.6715], ["F", "2a", 0.0462, 0.0189, 0.8448], ["F", "2a", 0.271, 0.4715, 0.4804], ["F", "2a", 0.3682, 0.0565, 0.1798], ["F", "2a", 0.6235, 0.4434, 0.8356], ["F", "2a", 0.6704, 0.0788, 0.4937], ["F", "2a", 0.9809, 0.4449, 0.1769]], "relaxed_in": "r²SCAN+U (U = 1 eV on Cr)", "before_relaxation": {"source": "a calculated one from the Alexandria database", "space_group": "P4_2/mnm", "cell": {"a": 4.826, "c": 9.27}, "sites": [["Li", "2a", 0, 0, 0], ["Cr", "4e", 0, 0, 0.332], ["F", "4f", 0.3104, 0.3104, 0], ["F", "8j", 0.3054, 0.3054, 0.3281]]}}, "values": {"formation_energy_eV_per_atom": -2.967, "energy_above_hull_meV_per_atom": 6, "band_gap_eV": 1.0, "gap_is_direct": false, "least_direct_gap_eV": 1.04, "density_g_per_cm3": 3.67, "volume_Å3_per_atom": 11.29, "magnetic_order": "ferromagnetic", "kind_of_order_is_decided_in_this_method": true, "net_moment_μB_per_formula_unit": 7.0, "dimensions_of_bonding": 3, "is_polar": true, "nearest_neighbours_Å": {"Cr–F": 1.88, "Li–F": 1.93}, "neighbours": {"Li": "6 F at 1.93 to 2.11 Å [LiF₆ octahedron, angles 74 to 101°]", "Cr1": "6 F at 1.88 to 1.96 Å [CrF₆ octahedron, angles 81 to 98°]", "Cr2": "6 F at 1.98 to 2.29 Å [CrF₆ octahedron, uneven bonds, angles 73 to 103°]", "F1": "2 Cr at 1.88 and 2.22 Å and 1 Li at 1.98 Å", "F2": "2 Cr at 1.89 and 2.29 Å and 1 Li at 1.93 Å", "F3, F4 and F6": "2 Cr at 1.94 to 2.02 Å and 1 Li at 2.10 to 2.11 Å", "F5": "2 Cr at 1.95 and 2.03 Å and 1 Li at 2.09 Å"}, "shortest_distances_of_other_pairs_Å": {"Li–Cr": 3.09, "Cr–Cr": 3.16}, "lowest_mixture_of_other_formulas": [{"formula": "LiCrF4", "space_group": "P2_1/c", "share_of_atoms": 0.667, "formation_energy_eV_per_atom": -3.106, "structure_is_by_analogy": true}, {"formula": "CrF3", "space_group": "R-3c", "share_of_atoms": 0.296, "formation_energy_eV_per_atom": -3.044, "structure_is_from": "the Materials Project"}, {"formula": "Cr", "share_of_atoms": 0.037}], "energy_above_that_mixture_meV_per_atom": 6}, "notes_on_the_results": {"notes": ["The crystal's relaxation began in space group P4_2/mnm with 18 atoms in the primitive cell, and didn't keep that symmetry.", "Through its 6 F, Li shares edges with 2 Cr, and corners with 8 Cr. Through its 6 F, each Cr shares edges with 1 Li and 1 Cr, and corners with 4 Li and 4 Cr (Cr–F–Cr 129 to 134°).", "Another structure of this formula, one built by analogy in space group C2, lies 4 meV per atom below the crystal, which counts as a tie, and its volume is about 3% smaller.", "The lowest calculated mixture of competing phases rests on the fitted energy of Cr, with which that metal's compounds are usually off by 0.1 eV for each of its atoms, and seldom by over 0.3. Alloys and other metal-rich compounds of Cr are left out in r²SCAN+U, and one of them might lower the mixture.", "Occupations of the d shells' natural orbitals, out of 1 for each spin, with U = 1 eV on Cr: Cr1, majority 0.98 × 2, 0.97, 0.27, 0.25 and minority 0.19, 0.18, 0.09, 0.08, 0.07; Cr2, majority 0.99, 0.98 × 2, 0.94, 0.16 and minority 0.12, 0.08, 0.05, 0.03 × 2.", "The electrons with a U may settle in several states, and this is the lowest that a search found in this cell. The orbitals with a U have less symmetry than the starting structure, and the atoms were free to follow.", "The band gap is indirect, from a point near k = (0.32, 0.36, −0.13) to the zone-boundary point k = (0, 0.5, 0). Both edges of the gap belong to the majority spin. The least direct gap within one spin lies at the zone-boundary point k = (0, 0.5, 0). Here k is in the reciprocal axes of the conventional cell."]}, "run_times": {"relaxation_and_ground_state": ["The learned potential PET-OMat, first guess at the structure, which DFT may not use (18 atoms): 9 s on 4 vCPUs (Intel Xeon).", "r²SCAN+U single point, 9 runs: from 14 s (18 atoms, 75 k-points, spin-polarised) to 56 s (36 atoms, 12 k-points, spin-polarised, light settings) on 4 vCPUs (Intel Xeon), summing to 4.2 min.", "r²SCAN+U single point, 56 runs (spin-polarised): from 6 s (18 atoms, 168 k-points, light settings) to 7.2 min (36 atoms, 256 k-points) on 16 vCPUs, summing to 43 min.", "r²SCAN+U search for the lowest filling of the orbitals, 4 runs (spin-polarised, light settings): from 43 s to 3.3 min (both of those: 18 atoms, 18 k-points) on 4 vCPUs (Intel Xeon), summing to 6.3 min.", "r²SCAN+U relaxation, 17 runs (spin-polarised): from 14 s (18 atoms, 180 k-points, 6 steps) to 9.4 min (72 atoms, 128 k-points, 2 steps) on 16 vCPUs, summing to 32 min.", "r²SCAN+U single point with band energies, 2 runs (18 atoms, 180 k-points, spin-polarised): 43 s (bands at 33 k-points) and 89 s (bands at 116 k-points) on 16 vCPUs (Intel Xeon).", "Together these used 21 vCPU-hours."]}}